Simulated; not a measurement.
{"formula": "Nb3Fe8Ir", "space_group": "P3m1", "property": "Mössbauer parameters", "of": {"nucleus": "193Ir"}, "method": {"name": "r²SCAN", "program": "dft", "known_error": "These runs use the DFT code's usual PAW data, as the ground state did."}, "notes": ["The hyperfine field rests on the calculated magnetic order, leaves out its orbital and dipolar parts, which can be as large, and isn't given as a value. It has hardly been tested at this nucleus, and may be several times off.", "Spin–orbit coupling is left out, which can move the gradients at and beside Ir. In our tests it moved some heavy elements' by next to nothing, and Bi's in Bi₂Se₃ by over half.", "The gradients are those of the magnetic state, whose order, uneven filling of the orbitals or slight distortion can give a site a gradient or an asymmetry that the structure's symmetry forbids.", "The remaining notes are on the crystal's structure and ground state.", "r²SCAN puts the magnetic metals Cr, Fe and Co too low in energy beside many of their compounds, so one that has been made can seem unstable, most of all where that element is among its competing phases.", "r²SCAN can give a metal moments that are too large, or that the real one lacks, and can choose the wrong order."], "caution": "The crystal's structure or ground state is in some doubt; see the notes after the results.", "structure": {"cell": {"a": 4.837, "c": 7.9}, "sites": [["Nb", "1a", 0, 0, 0], ["Nb", "1a", 0, 0, 0.3917], ["Nb", "1b", "1/3", "2/3", 0.5354], ["Fe", "1c", "2/3", "1/3", 0.452], ["Fe", "1c", "2/3", "1/3", 0.9533], ["Fe", "3d", 0.497, 0.503, 0.2038], ["Fe", "3d", 0.835, 0.165, 0.7039], ["Ir", "1b", "1/3", "2/3", 0.9035]], "relaxed_in": "r²SCAN", "starting_structure": "a calculated one from the Alexandria database"}, "values": {"sites": {"Ir": {"isomer_shift_mm_per_s": 0.43, "quadrupole_splitting_mm_per_s": -0.26, "Vzz_1e21_V_per_m2": -1.71, "asymmetry": 0, "Vzz_axis": "along c (towards a neighbouring Nb)", "contact_hyperfine_field_T": null}}}, "ground_state": {"method": "r²SCAN", "program": "dft", "energy_above_hull_meV_per_atom": 94, "magnetic_order": "ferrimagnetic"}, "notes_on_the_results": {"notes": ["The parameters are for atoms at rest. Velocities are for the γ ray of 73 keV. The splitting has the sign of eQVzz, for the ground level's tabulated quadrupole moment Q of +751 mb (Stone, IAEA, INDC(NDS)-0833, 2021).", "At Ir the calculation gives a contact hyperfine field of −17.3 T, counted as positive along the crystal's net spin moment.", "By Löwdin's projections in the DFT code, Ir's d orbitals hold 7.99 electrons, and dxy + dx²−y² − (dxz + dyz)/2 − dz² is +0.01, with z along the axis of Vzz. These counts move charge from anions to cations, so they compare only between sites with like neighbours, and to about 0.03 electron. A positive imbalance makes Vzz more positive, but uneven p orbitals, which aren't counted, often outweigh it.", "The isomer shift is against Ir metal, from the density at the nucleus by a straight line that is fitted to the measured shifts of 7 sites. So few sites make the known error itself unsure, and five of them are complex ions, which we calculated in salts of our own choice.", "The remaining notes are on the crystal's structure and ground state.", "Another structure of this formula, one from OQMD in space group R3m, lies 11 meV per atom below the crystal."]}, "run_times": {"this_property": ["r²SCAN single point with electric field gradients (12 atoms, 1,352 k-points, spin-polarised): 2.4 min on 16 vCPUs (Intel Xeon).", "r²SCAN single point with electric field gradients on a coarser k-mesh as a check (12 atoms, 700 k-points, spin-polarised): 4.3 min on 4 vCPUs (Intel Xeon).", "r²SCAN single point (12 atoms, 800 k-points, spin-polarised): 59 s on 16 vCPUs (AMD EPYC).", "Together these used 72 vCPU-minutes."]}}